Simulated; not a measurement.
{"formula": "Pb2Cu(OH)4Cl2", "space_group": "P4mm", "property": "lattice thermal conductivity", "of": {"temperature_K": 600}, "method": {"name": "the phonons' Boltzmann equation with three-phonon, four-phonon and isotope scattering but none by spins, and wave-like tunnelling between branches, on forces from r²SCAN+rVV10", "program": "The DFT code, phono3py 4.13 and FourPhonon 1.3, with our own scripts for the force constants", "known_error": "In our tests near 300 K, some in PBEsol, crystals that were too anharmonic for this method or had imaginary modes came out at 0.3 to 4 times the measured value."}, "notes": ["The forces are those of the antiferromagnetic state that was calculated, at 0 K. Heat that the spins carry is left out, and so is their scattering of phonons. That scattering would lower the lattice's part, above all where the spins are disordered. In our test at 300 K, MnF₂, MnO and MnTe, and NiO and Fe₂O₃ with a U, came out at 0.7 to 1.4 times their measured conductivities, but Cr₂O₃ at 3.4 times.", "Wavevectors q are in the reciprocal axes of the conventional cell.", "The vibrations are calculated without spin–orbit coupling, which can shift them with such heavy atoms.", "The remaining notes are on the crystal's structure and ground state.", "r²SCAN binds monovalent Cu in oxides too weakly against divalent Cu and the metal, by about 0.1 eV for each Cu atom in our test against measurement. So it makes Cu₂O unstable against CuO and Cu, though the real one is stable. r²SCAN binds monovalent Cu in halides too weakly against divalent Cu and the metal, by 0.3 to 0.5 eV for each Cu atom in our tests against measurement. So it makes the real CuCl, CuBr and CuI unstable, and halides with less Cu too stable.", "Without a U, the gap in r²SCAN+rVV10 of a compound with moments on an open d shell can be several times too narrow.", "r²SCAN+rVV10 can choose the wrong magnetic order, or give one to a crystal that really has none."], "caution": "Some of these results are doubtful; see the notes after them.", "values": {"conductivity_W_per_m_K": null}, "structure": {"cell": {"a": 5.838, "c": 5.455}, "sites": [["Pb", "2c", 0.5, 0, 0], ["Cu", "1a", 0, 0, 0.3008], ["O", "4d", 0.235, 0.235, 0.2415], ["H", "4d", 0.3, 0.3, 0.3902], ["Cl", "1a", 0, 0, 0.7623], ["Cl", "1b", 0.5, 0.5, 0.6938]], "relaxed_in": "r²SCAN+rVV10", "starting_structure": "a measured one from the Crystallography Open Database"}, "ground_state": {"method": "r²SCAN+rVV10", "program": "dft", "energy_above_hull_meV_per_atom": 5, "magnetic_order": "antiferromagnetic"}, "notes_on_the_results": {"notes": ["The conductivity isn't settled, since the calculation gives its phonons a mean width of 24.7% of their frequencies, counting none as over 100%, which is too wide for the method, whose limit is 8%. That width may be the method's error, since the crystal has stiff bonds, with phonons up to 3657 cm⁻¹, and where such bonds swing, as in a molecular ion, this method can overstate four-phonon scattering. Without four-phonon scattering, whose calculated rates are unsure once they are so high, the mean width would be 6.0%. The fitted force constants give no imaginary phonon.", "The solution itself came to 1.69 W/(m K), as a mean over directions. That and the figures below may be far off, and count as no values. In our tests, crystals that were too anharmonic mostly came out at 0.4 to 0.9 times their measured conductivities, but CuI at 4 times. The force constants were fitted to the forces in 54 randomly displaced supercells, with Born charges found by perturbation theory with PBEsol+U, on the crystal as relaxed in that, with a U of 7 eV on Cu.", "By direction, the solution came to 1.55 W/(m K) in the plane of a and b, and 1.98 along c.", "The heat capacity is 2.41 MJ/(m³ K). In displacements as large as classical thermal motion's, the cubic forces are 30% of the harmonic ones. The strongest bonds set that figure, which says little of a loosely held atom. Over all the modes, most of which carry little heat, the phonons' widths are on average 24.7% of their frequencies, and would be 6.0% without four-phonon scattering. Four-phonon collisions make 22% of the scattering of those that carry the heat.", "Half of the heat is carried by phonons below 33 cm⁻¹, and nine tenths below 145, in a spectrum that reaches 3657 and whose widest gap runs from 874 to 3588. Half is carried by free paths of over 9.8 nm, in modes that hold 0.76% of the heat capacity. Half is carried by phonons that are faster than 1.8 km/s, and half by those that live longer than 5.3 ps. These medians follow whichever modes still carry the heat, so more scattering can raise them.", "By frequency, in steps of 50 cm⁻¹ from zero, the shares of the heat are 74, 14, 2, 1, 1, 2 and 3%, with 3% above 350. By branch, counted from the lowest at each wavevector, the first 6 carry 19, 33, 28, 5, 3 and 1%, and the other 33 together 12%.", "These are the 8 modes with the largest shares of the heat on this mesh of 729 wavevectors, each with its number of equivalent wavevectors, its frequency, speed and lifetime, and their joint share: branch 3 at q = (0, 0, 1/9), ×2, 21 cm⁻¹, 3.0 km/s, 44 ps, 5.7%; branch 2 at q = (1/9, 0, 0), ×4, 12 cm⁻¹, 1.8 km/s, 55 ps, 4.9%; branch 3 at q = (1/9, 0, 0), ×4, 25 cm⁻¹, 3.8 km/s, 12 ps, 4.7%; branch 2 at q = (1/9, 0, 1/9), ×8, 18 cm⁻¹, 1.9 km/s, 26 ps, 4.6%; branch 3 at q = (1/9, 0, 1/9), ×8, 29 cm⁻¹, 3.1 km/s, 9.7 ps, 4.6%; branch 1 at q = (1/9, 1/9, 1/9), ×8, 20 cm⁻¹, 1.8 km/s, 17 ps, 2.4%; branch 2 at q = (2/9, 1/9, 1/9), ×16, 31 cm⁻¹, 1.8 km/s, 9.0 ps, 2.1%; branch 3 at q = (1/9, 1/9, 0), ×4, 33 cm⁻¹, 3.5 km/s, 7.4 ps, 2.1%. The modes nearest Γ also stand for the longer waves that the mesh misses, so their shares, and those of the lowest frequencies, depend on the mesh. The four-phonon rates are sampled at random, so the lifetime and share of a mode that is scattered mostly that way can be far off.", "It would be 17% higher without four-phonon scattering, the same with one isotope of each element, and the same by relaxation times, which treat every collision as resisting the flow. Tunnelling between modes gives 52% of it, or 0.88 W/(m K), which is left out of the shares of the heat above. Our own correction for the longest sound waves, which phono3py's mesh samples poorly, gives 7% of the conductivity. In grains of 100 nm, whose walls scatter every phonon, it is 1.54 W/(m K), or 91% as much. That includes 0.88 W/(m K) of tunnelling, which was calculated again with the walls' scattering added to the modes' widths. Of the heat in those grains, tunnelling aside, half is carried below 36 cm⁻¹ and nine tenths below 203, and the lowest three branches carry 75%. With tunnelling, the conductivity within such a grain is 1.41 W/(m K) along a, 1.41 along b and 1.81 along c. Tunnelling isn't calculated again for the mean values without four-phonon scattering and with one isotope of each element, but is held at 0.88 W/(m K).", "By the fitted force constants, the lowest optical mode at Γ is 72 cm⁻¹, moving the atoms mostly perpendicular to c, with 79% of its kinetic energy on Pb; and the lowest mode of the waves that double the cell, at Z, is 27 cm⁻¹, moving the atoms mostly perpendicular to c, with 80% of its kinetic energy on Pb. Under 40 cm⁻¹ the fit can be off by tens of cm⁻¹, and can hide a weak instability. A mode can be low because its atoms are heavy, so these shares needn't show which atom is held most loosely.", "At 600 K its phonons are strongly damped. Heat then also shifts their frequencies, which is left out, and can change the value by a third or more. The widths and the four-phonon share may be too high, and the conductivity too low, since the crystal has stiff bonds, with phonons up to 3657 cm⁻¹, and where such bonds swing, as in a molecular ion, this method can overstate four-phonon scattering. Hydrogen's zero-point motion is large, and its effect on the force constants is left out. In our test, r²SCAN gave LiH 1.5 times its measured conductivity, and NaH 3 times a pressed pellet's.", "A separate calculation of its harmonic spectrum, by frozen waves, found no imaginary mode at its own wavevectors."]}, "run_times": {"this_property": ["Drawing of randomly displaced supercells: 2 s on 4 vCPUs (AMD EPYC).", "r²SCAN+rVV10 single point, 58 runs (spin-polarised): from 15 s (78 atoms, 4 k-points) to 97 s (130 atoms, 12 k-points) on 16 vCPUs (AMD EPYC), summing to 37 min.", "PBEsol+U single point, 2 runs (26 atoms, 3×3×3 k-mesh, spin-polarised): 12 to 14 s each on 4 vCPUs (AMD EPYC).", "PBEsol+U search for the lowest filling of the orbitals (26 atoms, 2×2×2 k-mesh, spin-polarised, light settings): 12 s on 4 vCPUs (AMD EPYC).", "PBEsol+U relaxation, 2 runs (26 atoms, spin-polarised): 14 s (5×5×5 k-mesh, 2 steps) and 17 s (3×3×3 k-mesh, 8 steps) on 16 vCPUs (AMD EPYC).", "PBEsol+U single point with band energies, 2 runs (26 atoms, 5×5×5 k-mesh, spin-polarised): 15 s (bands at 8 k-points) and 19 s (bands at 31 k-points) on 16 vCPUs (AMD EPYC).", "PBEsol+U DFPT permittivity and Born charges with their ground state (26 atoms, 75 k-points, further k-points of its own for the field's response, spin-polarised): 44 s on 16 vCPUs (AMD EPYC).", "phono3py and FourPhonon, phonon Boltzmann transport with three-phonon scattering and randomly sampled four-phonon processes, after a fit of force constants to given forces (13 atoms, 729 three-phonon q-points): 3.2 min on 16 vCPUs (AMD EPYC).", "Together these used 11 vCPU-hours."]}}